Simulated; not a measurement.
{"formula": "MgCO3", "space_group": "R-3c", "property": "point defect", "of": {"defect": "F on O's site"}, "method": {"name": "r²SCAN supercell at one k-point, searched from several starting structures in PBEsol, corrected for its size, and set against HSE06's band edges", "program": "VASP 6.6.1, with our DFT code for the band edges and the permittivity, and pydefect 0.10.1 for the correction", "known_error": "Twenty donors' levels were 0.15 eV from measured ones on average, but the seven deeper than 0.1 eV were 0.4 off and the worst 1.4; formation energies were 0.5 eV off for Schottky and Frenkel pairs, nearly all in halides, and a like calculation of neutral oxygen vacancies was 0.8 eV off."}, "notes": ["Charges from +1 to −1 were calculated, in a supercell of 110 atoms whose images lie 10.3 Å apart. There, at one mean-value k-point, away from Γ, VASP relaxed ten defect structures with PBEsol, and then, with r²SCAN, the best at each charge that the defect held. A relaxation stops, often at its first step in the second functional, once it is predicted to gain under 4 meV more in the first or 8 meV in the second, and that gain is counted. One that runs out of steps may have up to 50 meV left. The size correction (after Kumagai and Oba) uses a static permittivity of 5.5 to 7.1 by axis.", "The remaining notes are on the crystal's structure and ground state.", "The gap in r²SCAN is typically 20 to 30% too narrow, by our tests."], "caution": "Some of these results are doubtful; see the notes after them.", "values": {"host_band_gap_eV": 7.16, "stable_charges": [1, 0, -1], "transition_levels": [{"charges": "+1/0", "above_valence_band_eV": 4.0, "below_conduction_band_eV": 3.16}, {"charges": "0/-1", "above_valence_band_eV": 5.17, "below_conduction_band_eV": 1.99}], "formation_energy_with_fermi_level_at_valence_band_top_eV": {"+1": -1.06, "0": 2.94, "-1": 8.11}, "formation_energy_with_fermi_level_in_mid_gap_eV": 2.52, "growth_for_these_energies": {"favours_the_defect": "most", "chemical_potentials_from_elements_at_0_K_eV": {"F": -3.3, "O": -2.05}, "in_equilibrium_with": ["elemental C", "solid CO₂ from the Materials Project", "solid MgF₂ from the Materials Project"]}, "unpaired_electrons": {"+1": 0, "0": 1, "-1": 0}, "capture_of_a_carrier": {"charge_before": 0, "captures": "hole", "zero_phonon_line_eV": 4.0, "relaxation_energy_eV": 2.58, "mean_phonon_energy_meV": 77, "huang_rhys_factor": 33.7, "classical_barrier_to_nonradiative_capture_eV": 0.19, "emission_peak_if_radiative_eV": 1.42, "emission_width_at_300_K_eV": 1.1}}, "structure": {"cell": {"a": 4.636, "c": 14.949}, "sites": [["Mg", "6b", 0, 0, 0], ["C", "6a", 0, 0, 0.25], ["O", "18e", 0.277, 0, 0.25]], "relaxed_in": "r²SCAN", "starting_structure": "a measured one from the Crystallography Open Database"}, "ground_state": {"method": "r²SCAN", "program": "our DFT code", "energy_above_hull_meV_per_atom": 0, "magnetic_order": "none"}, "notes_on_the_results": {"notes": ["Aligned by the mean electrostatic potential, HSE06's valence-band top lies 0.94 eV below r²SCAN's, and its conduction-band bottom 0.44 eV above r²SCAN's, whose gap is 5.78 eV with the supercell's settings. Unless it is said below, a deep level stays put while those edges move, so its depth changes by that edge's shift.", "At a charge of +1, it has 1 C at 1.45 Å and 1 Mg at 2.26 Å, where O had 1 C at 1.28 Å and 1 Mg at 2.10 Å. At a charge of 0, with one unpaired electron and 59% of the atoms' spin on one C, it has 2 Mg at 1.95 Å and 1 C at 2.05 Å, where O had 1 C at 1.28 Å and 2 Mg at 2.10 Å, and lies 0.4 Å off the site. At a charge of −1, it has 2 Mg at 1.87 to 1.92 Å and 1 C at 2.22 Å, where O had 1 C at 1.28 Å and 1 Mg at 2.10 Å, and lies 0.6 Å off the site.", "At a charge of 0 the defect can capture a hole from the valence-band top, which frees 4.00 eV. The atoms then move, by 2.9 amu^½ Å in mass-weighted distance, and give 2.58 eV to phonons, so the emission peaks at 1.42 eV. Of that relaxation, 0.37 eV is the correction for the cell's size, mostly for the ions' polarisation beyond it. The motion and its forces are only those within the cell. By the forces that set off that motion, the phonons' mean energy is 77 meV, and so the Huang–Rhys factor is 34. That makes the band 1.05 eV wide at half its height in the cold, and 1.10 eV at 300 K. The two states' parabolas cross 0.19 eV up, which is the classical barrier to capture without light. Any error in HSE06's gap passes into these energies. Stiff modes rule the phonons' mean energy, so the Huang–Rhys factor is a lower bound. The hole is taken from its band's edge, though by this method it first traps itself in this crystal, by 0.87 eV, which would lower the zero-phonon line by as much. In our tests in GaN, this method's emission peaks were 0.15 to 0.9 eV too low.", "F₂ and O₂ are taken as no richer than at 1000 K and 1 bar, and all else is at 0 K. With the Fermi level less than 1.06 eV above the valence-band top its energy is below zero, so it would form until it had pushed the Fermi level back. The supercell's shape and volume were held, and the strain around this F reaches its images, so the formation energies may be too high or too low.", "Only the nearest neighbours are listed, so longer bonds may be left out. HSE06 often makes so wide a gap too narrow, by a few tenths of an eV or, in the widest, by over 2 eV, so levels may lie further from one edge or both than is given, and one just inside the true gap may be missed. The edges' error also passes into the formation energies of charged states, and of those with a shallow or localised carrier.", "The remaining notes are on the crystal's structure and ground state.", "Learned potentials relaxed some other structures of this formula and put them higher, and DFT didn't calculate them, so one may still be lower."]}, "run_times": {"this_property": ["Our DFT code, r²SCAN single point (10 atoms, 100 k-points): 6 s on 4 vCPUs (AMD EPYC).", "Our DFT code, HSE06 single point with band energies (10 atoms, 4×4×4 k-mesh, bands at 4 k-points): 15 s on 16 vCPUs (AMD EPYC).", "Our DFT code, r²SCAN single point with band energies (10 atoms, 200 k-points, bands at 4 k-points): 4 s on 4 vCPUs (AMD EPYC).", "Our DFT code, r²SCAN DFPT Γ-point phonons, permittivity and Born charges with their ground state (10 atoms, 100 k-points, further k-points of its own for the field's response): 9 s on 16 vCPUs (AMD EPYC).", "pydefect, finite-size charge corrections, 11 runs: 3 s each on 4 vCPUs (AMD EPYC), summing to 33 s.", "Its runs, timed or not, include those on the perfect crystal, and any on an element, but not those behind its hull of competing phases."]}}